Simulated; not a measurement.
{"material": "amorphous SiO₂/largely crystalline HfO₂ with an oxide layer of 75% Be and 25% Li", "family": "dipole layers between amorphous silica and largely crystalline hafnia", "design": {"dopant": "Li", "codopant": "Be", "share": 75}, "added_cations_1e14_per_cm2": {"Be": 5.44, "Li": 1.81}, "method": "Learned potentials made this structure. NEP89 quenched the two films, and PET-MAD relaxed them, and then, with every mass set to 25 u, melted the middle of the stack at 5000 K, held it at 3200 K for 4.5 ps, cooled it to 1400 K in 9 ps and then to 100 K, and relaxed it. r²SCAN at 500 eV (PAW, Γ point, dipole correction) then relaxed it for up to 12 steps, towards 0.12 eV/Å. Atoms tagged 0 stayed where the potentials put them, and those tagged 2 moved as one body. The undoped stacks' and crystalline oxides' values were calculated beforehand in the DFT code, with the same PAW files. A threshold shift is the vacuum step of a blank, which is the same stack with a layer of HfO₂, less this stack's.", "check_against_measurements": "This method missed its check: for six elements, differences between mean shifts were 0.32 V off, where 0.25 was allowed and predicting no change gives 0.44. That supports a large change's direction, and not its size. The other quantities are unchecked. No measured shift was compared for Be. No measured shift was compared for Li.", "limits": "There is no silicon channel, gate metal or fixed charge, and the layer was put at the interface by hand. The potentials have no explicit long-range electrostatics. PET-MAD's energies favour large dipoles more than r²SCAN's do, so it probably exaggerates differences between layers. The slab's free faces can set its gap. The melt's height is fixed by an assumed volume for each oxide, which the added thickness mostly repeats.", "note": "This is one small glass. Its step scatters from glass to glass by 0.6 to 1.2 V, depending on the layer, so only the mean of many is a prediction. A state's shares are as the DFT code divides it among the atoms, and another division would give other shares.", "zero_of_the_shifts": "The blank only adds HfO₂ to HfO₂, which should shift nothing, yet its vacuum step lies 0.26 ± 0.05 V from that of the stack with no layer, for an unknown cause. So the zero of these shifts is unsure by about that much, and those from the blank were mostly more negative than the measured ones. This layer's mean shift is negative from the blank and positive from the stack with no layer, so the calculation doesn't show which way it moves a threshold.", "threshold_shift_of_all_cells_V": {"mean": -0.21, "standard_error": 0.079, "cells": 128, "mean_from_the_stack_with_no_layer": 0.055}, "r2SCAN": {"vacuum_step_hafnia_less_silica_eV": -2.232, "slab_gap_eV": 4.07, "highest_filled_state_shares": {"Si": 0.0, "O": 0.94, "Hf": 0.05, "Li": 0.0, "Be": 0.01}, "lowest_empty_state_shares": {"Si": 0.0, "O": 0.4, "Hf": 0.6, "Li": 0.0, "Be": 0.0}, "threshold_shift_V": 0.752, "largest_force_left_eV_per_angstrom": 0.093, "dopants": {"Be": {"effective_coordination_number": 3.19, "oxygen_bond_angstrom": 1.587, "share_of_its_oxygens_on_Si": 0.38, "share_of_its_oxygens_on_Hf": 0.75}, "Li": {"effective_coordination_number": 2.85, "oxygen_bond_angstrom": 1.976, "share_of_its_oxygens_on_Si": 0.5, "share_of_its_oxygens_on_Hf": 1.0}}, "Si_O_Si_bridges": 44, "oxygens_on_one_Si": 9, "O_O_bonds": 0}, "structure_from_the_learned_potentials": {"cell_angstrom": [10.5, 10.5, 28.0], "elements": "Si O Si O O O O O O Si O O Si O O O Si O O O Si O O O Si O O O O O Si O Si Si Si Si Si Si O O O O O Si Si O O O Si O O Si O Si Si O O Si O Si O O O O Si O O O O O Si O O Hf O O O O O O O O Hf Hf O Hf O O Hf O O O O O O O O O Hf Hf Hf Hf Hf Hf Hf O Hf O O O O O Hf Hf Hf Hf O O O Hf O O O Hf O O O Hf O O O O O Hf Hf O O O O Hf O Hf O O Li O O Be O Be O Be O Be Li O Be Be O", "tags": "001010011000010001111111000001010000111000110110110101100110010001101110211221221112112121212112221212111221111211212211222211222212122112121221111111111111111", "positions_angstrom": [[4.132, 8.754, 6.188], [2.688, 8.373, 5.486], [10.307, 1.274, 13.992], [7.721, 10.191, 6.55], [3.271, 8.21, 12.227], [3.812, 10.216, 6.796], [1.936, 1.716, 6.307], [3.842, 3.336, 10.195], [7.561, 0.316, 13.457], [5.612, 3.394, 6.9], [0.353, 2.418, 8.397], [10.269, 0.332, 6.903], [8.254, 7.881, 8.724], [9.392, 2.992, 10.554], [8.756, 3.938, 8.159], [3.432, 5.638, 8.607], [9.342, 2.672, 8.99], [1.447, 2.779, 10.542], [1.633, 8.813, 14.82], [5.627, 1.721, 10.969], [4.498, 8.251, 11.1], [7.595, 5.808, 12.467], [7.153, 3.115, 13.163], [1.732, 6.581, 10.587], [0.407, 1.832, 6.858], [3.043, 1.366, 8.576], [9.001, 9.326, 8.707], [4.945, 4.82, 6.477], [0.233, 7.231, 5.808], [0.639, 8.009, 12.51], [9.237, 6.753, 6.246], [3.744, 7.89, 9.738], [8.638, 3.799, 6.532], [2.546, 6.866, 9.231], [3.883, 5.871, 7.052], [1.753, 7.31, 6.334], [1.92, 7.196, 12.117], [7.502, 1.809, 14.095], [3.131, 0.941, 11.112], [9.83, 2.774, 6.031], [2.514, 5.866, 6.156], [5.71, 3.415, 8.504], [9.475, 8.066, 14.566], [0.21, 3.041, 11.536], [7.04, 8.724, 6.33], [4.382, 0.424, 13.301], [0.085, 1.738, 12.491], [8.46, 1.379, 8.512], [5.438, 3.133, 10.093], [7.942, 8.454, 12.526], [4.424, 7.41, 7.076], [7.369, 7.229, 11.662], [5.634, 8.903, 5.526], [6.608, 4.478, 12.418], [8.314, 9.318, 13.88], [9.16, 6.843, 7.869], [8.917, 5.226, 5.819], [2.797, 2.107, 10.036], [8.01, 7.287, 10.184], [3.354, 1.25, 7.008], [6.888, 8.104, 7.852], [2.309, 6.004, 13.193], [7.098, 3.296, 6.235], [4.581, 2.198, 6.496], [8.854, 0.055, 7.662], [1.131, 1.661, 14.9], [5.143, 9.716, 11.069], [1.863, 7.658, 7.953], [5.178, 4.929, 12.99], [5.736, 7.302, 11.523], [4.617, 0.616, 11.667], [8.114, 7.74, 5.584], [9.136, 1.525, 22.459], [9.151, 3.301, 18.433], [0.352, 7.105, 16.604], [6.327, 1.523, 22.509], [9.137, 5.027, 22.457], [8.065, 8.498, 18.784], [1.397, 3.274, 20.698], [3.892, 8.524, 22.46], [7.162, 8.803, 14.998], [0.516, 9.941, 16.9], [3.509, 9.418, 14.525], [10.431, 10.272, 22.086], [0.064, 8.476, 18.906], [6.761, 1.404, 17.247], [3.887, 1.53, 22.455], [8.32, 6.78, 16.713], [7.765, 1.524, 20.986], [8.214, 10.37, 16.948], [3.928, 6.773, 20.5], [5.731, 10.046, 17.434], [9.143, 8.526, 22.46], [3.373, 3.618, 14.635], [3.257, 8.495, 18.683], [3.884, 5.027, 22.461], [6.326, 5.023, 22.511], [3.922, 3.281, 20.5], [6.677, 5.237, 17.222], [5.181, 6.774, 22.086], [7.05, 8.614, 16.969], [2.516, 5.025, 20.984], [1.512, 5.132, 16.922], [9.553, 6.872, 18.465], [3.958, 6.57, 18.342], [6.647, 3.274, 20.697], [10.434, 6.774, 22.082], [1.98, 3.183, 16.789], [10.374, 1.685, 18.052], [8.009, 5.144, 18.912], [2.479, 5.272, 18.833], [9.173, 3.273, 20.503], [4.05, 5.485, 14.508], [1.554, 1.221, 16.951], [7.764, 5.024, 20.986], [3.983, 10.368, 18.354], [9.176, 10.273, 20.502], [1.078, 5.025, 22.508], [9.92, 10.166, 13.87], [9.597, 10.184, 18.415], [1.077, 1.523, 22.513], [6.334, 8.526, 22.512], [6.651, 10.273, 20.694], [5.177, 3.274, 22.084], [5.131, 4.662, 18.39], [6.374, 1.775, 15.288], [6.652, 6.776, 20.7], [5.184, 10.272, 22.084], [1.4, 10.275, 20.698], [3.927, 10.271, 20.503], [2.521, 1.178, 18.763], [9.177, 6.776, 20.5], [9.029, 2.032, 14.675], [2.52, 8.525, 20.986], [2.513, 1.525, 20.987], [5.129, 1.882, 18.371], [7.64, 3.358, 17.088], [1.403, 6.776, 20.692], [4.46, 7.78, 14.65], [10.427, 3.273, 22.086], [0.998, 4.611, 14.999], [7.769, 8.524, 20.987], [1.084, 8.523, 22.509], [5.817, 7.129, 17.679], [6.276, 7.223, 14.371], [6.419, 4.166, 10.833], [5.868, 5.45, 15.464], [9.512, 7.142, 15.728], [3.268, 0.02, 16.354], [0.306, 8.69, 13.836], [7.986, 1.542, 18.921], [1.924, 3.261, 15.126], [3.216, 6.126, 16.477], [4.75, 3.268, 19.023], [4.613, 2.197, 14.401], [10.358, 4.921, 18.085], [0.902, 8.604, 16.203], [1.112, 4.993, 13.501], [0.343, 4.364, 12.385]]}, "structure_after_r2SCAN": {"cell_angstrom": [10.5, 10.5, 28.0], "elements": "Si O Si O O O O O O Si O O Si O O O Si O O O Si O O O Si O O O O O Si O Si Si Si Si Si Si O O O O O Si Si O O O Si O O Si O Si Si O O Si O Si O O O O Si O O O O O Si O O Hf O O O O O O O O Hf Hf O Hf O O Hf O O O O O O O O O Hf Hf Hf Hf Hf Hf Hf O Hf O O O O O Hf Hf Hf Hf O O O Hf O O O Hf O O O Hf O O O O O Hf Hf O O O O Hf O Hf O O Li O O Be O Be O Be O Be Li O Be Be O", "tags": "001010011000010001111111000001010000111000110110110101100110010001101110211221221112112121212112221212111221111211212211222211222212122112121221111111111111111", "positions_angstrom": [[4.132, 8.754, 6.188], [2.688, 8.373, 5.486], [10.263, 1.318, 13.941], [7.721, 10.191, 6.55], [3.248, 8.269, 12.216], [3.812, 10.216, 6.796], [1.936, 1.716, 6.307], [3.827, 3.362, 10.181], [7.526, 0.356, 13.391], [5.612, 3.394, 6.9], [0.353, 2.418, 8.397], [10.269, 0.332, 6.903], [8.254, 7.881, 8.724], [9.368, 3.008, 10.546], [8.756, 3.938, 8.159], [3.432, 5.638, 8.607], [9.342, 2.672, 8.99], [1.442, 2.828, 10.531], [1.589, 8.828, 14.749], [5.608, 1.76, 10.971], [4.476, 8.294, 11.079], [7.542, 5.858, 12.477], [7.095, 3.171, 13.136], [1.73, 6.598, 10.586], [0.407, 1.832, 6.858], [3.043, 1.366, 8.576], [9.001, 9.326, 8.707], [4.945, 4.82, 6.477], [0.233, 7.231, 5.808], [0.611, 8.123, 12.418], [9.237, 6.753, 6.246], [3.737, 7.899, 9.728], [8.638, 3.799, 6.532], [2.546, 6.866, 9.231], [3.883, 5.871, 7.052], [1.753, 7.31, 6.334], [1.879, 7.265, 12.086], [7.458, 1.846, 14.029], [3.1, 0.974, 11.104], [9.83, 2.774, 6.031], [2.514, 5.866, 6.156], [5.71, 3.415, 8.504], [9.441, 8.095, 14.484], [0.191, 3.073, 11.508], [7.04, 8.724, 6.33], [4.364, 0.441, 13.266], [0.071, 1.758, 12.445], [8.46, 1.379, 8.512], [5.421, 3.162, 10.081], [7.938, 8.513, 12.442], [4.424, 7.41, 7.076], [7.346, 7.262, 11.636], [5.634, 8.903, 5.526], [6.557, 4.528, 12.385], [8.282, 9.356, 13.81], [9.16, 6.843, 7.869], [8.917, 5.226, 5.819], [2.78, 2.135, 10.017], [7.993, 7.258, 10.168], [3.354, 1.25, 7.008], [6.888, 8.104, 7.852], [2.231, 6.081, 13.182], [7.098, 3.296, 6.235], [4.581, 2.198, 6.496], [8.854, 0.055, 7.662], [1.083, 1.705, 14.847], [5.111, 9.759, 11.017], [1.863, 7.658, 7.953], [5.112, 4.982, 12.917], [5.714, 7.358, 11.523], [4.592, 0.649, 11.637], [8.114, 7.74, 5.584], [9.122, 1.528, 22.354], [9.117, 3.309, 18.33], [0.309, 7.119, 16.514], [6.313, 1.525, 22.404], [9.123, 5.03, 22.352], [8.028, 8.504, 18.675], [1.383, 3.277, 20.592], [3.878, 8.526, 22.355], [7.11, 8.817, 14.896], [0.485, 9.958, 16.816], [3.462, 9.418, 14.426], [10.417, 10.275, 21.981], [0.018, 8.48, 18.803], [6.721, 1.399, 17.16], [3.873, 1.533, 22.35], [8.277, 6.778, 16.6], [7.75, 1.527, 20.881], [8.171, 10.367, 16.838], [3.914, 6.776, 20.395], [5.697, 10.041, 17.347], [9.129, 8.528, 22.355], [3.32, 3.634, 14.55], [3.22, 8.501, 18.599], [3.87, 5.03, 22.356], [6.312, 5.026, 22.405], [3.908, 3.284, 20.395], [6.643, 5.226, 17.116], [5.167, 6.777, 21.981], [7.003, 8.606, 16.863], [2.502, 5.028, 20.879], [1.48, 5.131, 16.861], [9.51, 6.88, 18.359], [3.934, 6.584, 18.237], [6.633, 3.277, 20.592], [10.42, 6.777, 21.976], [1.965, 3.197, 16.716], [10.346, 1.698, 17.969], [7.974, 5.149, 18.812], [2.46, 5.276, 18.748], [9.159, 3.276, 20.398], [3.977, 5.499, 14.436], [1.528, 1.242, 16.877], [7.75, 5.027, 20.881], [3.949, 10.37, 18.245], [9.162, 10.275, 20.397], [1.064, 5.028, 22.402], [9.876, 10.213, 13.84], [9.555, 10.197, 18.304], [1.063, 1.526, 22.408], [6.319, 8.528, 22.406], [6.636, 10.276, 20.589], [5.163, 3.277, 21.979], [5.093, 4.659, 18.288], [6.325, 1.787, 15.216], [6.638, 6.778, 20.594], [5.17, 10.275, 21.979], [1.386, 10.277, 20.593], [3.913, 10.274, 20.398], [2.5, 1.195, 18.678], [9.163, 6.778, 20.395], [8.983, 2.083, 14.609], [2.506, 8.528, 20.881], [2.499, 1.528, 20.882], [5.098, 1.883, 18.283], [7.608, 3.356, 16.996], [1.389, 6.779, 20.587], [4.431, 7.812, 14.621], [10.413, 3.276, 21.981], [0.955, 4.627, 14.948], [7.755, 8.527, 20.882], [1.07, 8.526, 22.404], [5.79, 7.123, 17.6], [6.219, 7.22, 14.258], [6.395, 4.212, 10.806], [5.805, 5.463, 15.384], [9.478, 7.153, 15.634], [3.224, 0.032, 16.268], [0.263, 8.744, 13.77], [7.96, 1.54, 18.818], [1.876, 3.282, 15.064], [3.165, 6.152, 16.396], [4.697, 3.27, 18.91], [4.548, 2.197, 14.34], [10.329, 4.924, 18.018], [0.872, 8.613, 16.13], [1.054, 5.035, 13.463], [0.289, 4.398, 12.357]]}, "run_times": ["melt and quench of 2 cells with the learned potential PET-MAD, 64 runs (159 atoms): 2,230 to 5,603 s each on 4 vCPUs (AMD EPYC, Intel Xeon).", "r²SCAN relaxation, 128 runs (159 atoms): 107 to 1,411 s each on 16 vCPUs (AMD EPYC, Intel Xeon).", "HSE06 single point, 4 runs (159 atoms): 487 to 757 s each on 16 vCPUs (AMD EPYC, Intel Xeon)."]}